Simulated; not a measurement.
{"title": "the dangling bond of (*Si)₂(*SiCl)Si• taking F from ClF₃, on Si(100)-(2×1), with one Cl on each dimer atom", "sort": "a dangling bond's halogenation", "process": "chemical etching, by neutral molecules or atoms in a vacuum, with no ions, light or solvent", "equation": "(*Si)₂(*SiCl)Si• + ClF₃(g) → (*Si)₂(*SiCl)SiF + ClF₂(g)", "notation": "A star marks an atom that is bound to the rest of the solid, a dot a dangling bond, and (g) one molecule or atom in the gas.", "surface": "Si(100)-(2×1), with one Cl on each dimer atom. On the reacting Si atom, Cl was taken off, which leaves a dangling bond.", "molecules": ["ClF₃, chlorine trifluoride"], "series": [{"series": "A dangling bond takes a halogen from a molecule (the surface: Si(100)-(2×1), with one Cl on each dimer atom; the site: 1; the atom's end groups: none; the atom's bonds to the solid: 3)", "what_changes": "the etchant", "here": "ClF₃"}, {"series": "A dangling bond takes a halogen from a molecule (the etchant: ClF₃; the atom's end groups: none; the atom's bonds to the solid: 3)", "what_changes": "the surface and its site", "here": "Si(100)-(2×1), with one Cl on each dimer atom; site 1; (*Si)₂(*SiCl)Si"}], "method": {"slab": "The slab was cut from the bulk crystal, with 7 atomic layers and an H-capped back. The lowest 2 layers and their H are held. For this record DFT relaxed all but the 32 held atoms of the slab's 79 (Si₅₆H₁₆Cl₇), in a periodic cell of 10.87 by 10.87 Å at 90° (1.18 nm²) that is 27.5 Å high. The cell's sides and the held atoms' places were set beforehand, with our DFT code, another plane-wave PAW code.", "dft": "Plane-wave PAW DFT in VASP 6.6.1, with a cutoff of 500 eV, a 2×2 mesh of k-points shifted from Γ by 0.5 and 0.5 of a step, Gaussian smearing of 0.01 eV and a dipole correction. Each gas is one molecule in a box, at the same cutoff. The PAW datasets are VASP's Cl_h, F_GW_new, H_GW and Si, whose projectors are applied in real space on slabs. Structures were converged on r²SCAN+rVV10's own forces, to 0.03 eV/Å unless a doubt says otherwise, by our optimiser, in which a learned potential only chooses the next point. Each energy is then a single point from a fresh start, with its total moment held at a whole number. Where a closed shell on a slab had orbitals that polarise easily, or a narrow gap, a start with opposed moments was tried too, and a triplet if that won, if the gap was narrow or, in r²SCAN+rVV10, if one atom had filled and empty levels close together. A molecule with a small gap was tried at other total moments. Other methods began from r²SCAN+rVV10's moments, and on a slab kept an open shell's total. The lowest state is given, and that search can miss a lower one. The values in HSE06-D3(BJ), rev-vdW-DF2 and RPBE are such single points on r²SCAN+rVV10's structures, and not those methods' own minima or saddles. RPBE has no dispersion term, so can put a state that dispersion binds, as it does a large adsorbed molecule, far too high. Short launches in RPBE start each run, seed its spins, and print the charges of r²SCAN+rVV10's orbitals, which they then hold still. Their energies and forces, of which VASP can warn, aren't used. HSE06's exact exchange is on VASP's coarser grid (PRECFOCK = Fast), which by an estimate puts about 1% of such cases off by 0.02 to 0.05 eV, or over 10% of a small value.", "search": "Paths were searched with the potential PET-MAD (PET-MAD-S 1.6, learned from r²SCAN without spin), with D3(BJ) added. From 2 choices of reacting atoms it relaxed 80 poses with the bonds half made, tried to climb from 16 of them to saddles, and drove the bonds from 10 other starts, and found 8 paths, repeats included. One of the lowest paths was then tried in DFT. A lower path, or another reaction altogether, may exist. Any barrier between the gas and the path's start wasn't searched for in DFT. Beside those counts, a second search from 28 new starts, with another learned potential, offered DFT no further path. The lowest product was also sought by a second search, from new starts.", "clusters": "A value “on a cluster” is the slab's in HSE06-D3(BJ), plus the named method's less HSE06-D3(BJ)'s on H15ClF3Si9, which is cut from each structure around the reacting atoms, with H on its 15 cut bonds. A gas is its own cluster. Those runs are PySCF's, all-electron and scalar-relativistic (X2C), with density fitting and no counterpoise correction. The functionals are in x2c-TZVPPall with added diffuse functions, and the VV10 and rVV10 terms are evaluated on densities that were converged without them. Whatever the cluster leaves out, such as most of a molecule's binding by dispersion, stays the hybrid's. As a test of the cut, the change from r²SCAN+rVV10 to HSE06-D3(BJ) in the reaction energy differs by 0.10 eV between cluster and slab, or 3% of that value. In six steps of deposition, ωB97M-V's values on a cluster lay a mean 0.07 eV (6%) from its values on the whole slab in our DFT code, mostly binding more, and 0.19 eV (25%) for one adsorption.", "zero_point_terms": "They are harmonic, from the vibrations of 8 atoms at and around the reacting bonds, with all the others held. DFT's are from central differences of 0.03 Å, which soften the turning of an X–H, so that a free H₂'s or HF's reads up to about 200i cm⁻¹. "}, "known_errors": ["For five abstractions of H from silanes and germane by H or Br atoms in the gas, whose measured activation energies are 0.03 to 0.22 eV, r²SCAN+rVV10 and HSE06-D3(BJ) gave no barrier, and CCSD(T) on r²SCAN+rVV10's paths was 67% too low, so all missed our mark. These checks, and any counts of repeated searches, are from calculations in our DFT code, another code. The quickest 26 of 28 steps that were searched afresh in both codes had the same sort of outcome, though in one a search found only a part of the path. Their r²SCAN+rVV10 barriers and other energies differed by a mean 0.018 eV (under 2%), and by at most 0.05 eV but for two reaction energies (0.13 and 0.28 eV), whose searches probably found different products. The other 2 weren't compared.", "In a random 44 steps with a whole barrier, a harder search from another seed moved that by a mean 0.04 eV (3%), and lowered no highest saddle by over 0.05 eV, but in two it found only a barrier 0.3 or 0.5 eV (5 or 48%) higher. Of eight with a partial or stray path, it lowered one by 1.05 eV (75% of those barriers' mean). Of 11 with no barrier, it gave a saddle in one. ", "Energies are electronic ones, extrapolated to no smearing, with no zero-point, thermal or entropy terms and no spin–orbit coupling. They hold for this slab and coverage, and the slab's size wasn't varied for this case."], "doubts": ["Semilocal DFT spreads an unpaired electron too widely, which usually lowers a radical's barriers, and can remove them.", "Some of these results are doubtful; see the notes after them."], "reacting_bonds": {"mechanism_searched": "The reacting Si atom takes F from the molecule, whose rest leaves as a radical.", "site_and_mechanism": "directly", "bonds_to_form": ["Si49–F81"], "bonds_to_break": ["F81–Cl80"]}, "outcome": "No barrier was found along this path. DFT followed it downhill to the reacted state. It starts 0.19 eV below the reactants apart, with the gas's nearest atom 3.4 Å from one of the surface's. The step's largest rise is from the path's end to the products apart.", "values": [{"quantity": "barrier from the path's start to its end", "definition": "No saddle was found, in r²SCAN+rVV10. The other methods didn't test that.", "eV": {"r²SCAN+rVV10": 0.0}}, {"quantity": "largest rise, with further reactions", "definition": "Each method's own largest rise from one state to a later one, between the reactants and the products, among the states that it calculated. In r²SCAN+rVV10 it's from the path's end to the products apart. It isn't that of the equation as written, since other bonds have changed too (in the path's end, Si49–F82 formed, and Si48–Si49 and Cl80–F82 parted).", "eV": {"r²SCAN+rVV10": 2.42, "HSE06-D3(BJ)": 2.53, "rev-vdW-DF2": 2.16, "RPBE": 1.65, "ωB97M-V on a cluster": 2.87}, "agreement": "The slab's 3 methods with dispersion span 0.37 eV, or 15% of r²SCAN+rVV10's value.", "zero_point_term_to_add_eV": {"r²SCAN+rVV10": -0.04}}, {"quantity": "reaction energy", "definition": "The energy of the products apart less that of the reactants apart. It's negative where the step releases energy. The surface after was relaxed from this path's end, and may not be in its lowest form.", "eV": {"r²SCAN+rVV10": -3.68, "HSE06-D3(BJ)": -3.57, "rev-vdW-DF2": -3.53, "RPBE": -3.51, "ωB97M-V on a cluster": -3.72}, "agreement": "The slab's 3 methods with dispersion agree on the sign, and span 0.15 eV, or 4% of r²SCAN+rVV10's value. RPBE, without dispersion, has the same sign as r²SCAN+rVV10.", "zero_point_term_to_add_eV": {"r²SCAN+rVV10": -0.02}}, {"quantity": "reaction energy before anything leaves, with further reactions", "definition": "The energy of the path's end less that of the reactants apart. It isn't that of the equation as written, since other bonds have changed too (in the path's end, Si49–F82 formed, and Si48–Si49 and Cl80–F82 parted).", "eV": {"r²SCAN+rVV10": -6.1, "HSE06-D3(BJ)": -6.11, "rev-vdW-DF2": -5.69, "RPBE": -5.16, "ωB97M-V on a cluster": -6.59}, "agreement": "The slab's 3 methods with dispersion agree on the sign, and span 0.42 eV, or 7% of r²SCAN+rVV10's value. RPBE, without dispersion, has the same sign as r²SCAN+rVV10.", "zero_point_term_to_add_eV": {"r²SCAN+rVV10": 0.01}}, {"quantity": "desorption energy of what leaves, with further reactions", "definition": "The energy of the products apart less that of the path's end. It includes the surface's relaxation afterwards, and no barrier to it was searched for. It isn't that of the equation as written, since other bonds have changed too (in the path's end, Si49–F82 formed, and Si48–Si49 and Cl80–F82 parted).", "eV": {"r²SCAN+rVV10": 2.42, "HSE06-D3(BJ)": 2.53, "rev-vdW-DF2": 2.16, "RPBE": 1.65, "ωB97M-V on a cluster": 2.87}, "agreement": "The slab's 3 methods with dispersion agree on the sign, and span 0.37 eV, or 15% of r²SCAN+rVV10's value. RPBE, without dispersion, has the same sign as r²SCAN+rVV10.", "zero_point_term_to_add_eV": {"r²SCAN+rVV10": -0.04}}], "notes": ["A separate search over sites and conformers found no product of this equation alone that lies more than 0.05 eV below this path's."], "states": {"about": "All of these are r²SCAN+rVV10's, unless a key names another method. An atom's number is its place in the cell, and a bonded neighbour is any atom within about 1.3 times the sum of the covalent radii, which at a saddle can be a mere contact. Energies count from the surface before the step, with any arriving gas far away. An atom's moment is that within its Voronoi cell. A slab's gap and edges are those of the whole thin slab at its k-points, surface states and underside included, so they aren't the material's own. Those points omit Γ, so they can overstate even the slab's gap, and serve only to compare states. Where a molecule has no bound empty level, its LUMO is a state of its box. The dipole is the whole cell's, and is positive where its positive end is on top. Bader's charges are left out where their basins were doubtful, and on a slab with covalent bonds between like atoms, where their signs can mislead. Hirshfeld's are on another scale, and are usually several times smaller. ", "in_order": [{"state": "the surface before the step", "is": "a minimum", "bonded_neighbours_Å": {"Si49": "Si48 2.34, Si41 2.34, Si52 2.40"}, "hirshfeld_charges_e": {"Si49": 0.04}, "moments_muB": {"cell": 1.0, "Si49": 0.67}, "gap_eV": {"r²SCAN+rVV10": 1.12, "HSE06-D3(BJ)": 1.48}, "band_edges_from_the_vacuum_eV": {"r²SCAN+rVV10": {"highest_filled": -6.07, "lowest_empty": -4.94}, "HSE06-D3(BJ)": {"highest_filled": -6.32, "lowest_empty": -4.84}}, "dipole_e_Å": -0.61}, {"state": "the arriving gas", "is": "a molecule of ClF₃", "lengths_Å": {"F81–Cl80": 1.72}, "bonded_neighbours_Å": {"Cl80": "F82 1.61, F81 1.72, F83 1.72", "F81": "Cl80 1.72"}, "hirshfeld_charges_e": {"Cl80": 0.46, "F81": -0.2}, "homo_lumo_gap_eV": {"r²SCAN+rVV10": 3.45, "HSE06-D3(BJ)": 5.15}}, {"state": "the path's start", "is": "no minimum, but the point from which DFT's free relaxation began, as the potential's search placed it", "energy_eV": -0.19, "lengths_Å": {"Si49–F81": 3.39, "F81–Cl80": 1.73}}, {"state": "the path's end", "is": "a minimum", "energy_eV": -6.1, "lengths_Å": {"Si49–F81": 1.6, "F81–Cl80": 3.73}, "bonded_neighbours_Å": {"Si49": "F81 1.60, F82 1.62, Si41 2.38, Si52 2.39", "Cl80": "F83 1.64", "F81": "Si49 1.60"}, "hirshfeld_charges_e": {"Si49": 0.29, "Cl80": 0.07, "F81": -0.18}, "moments_muB": {"cell": 1.0, "Si48": 0.53}, "gap_eV": {"r²SCAN+rVV10": 0.7, "HSE06-D3(BJ)": 1.04}, "dipole_e_Å": -0.94, "other_bonds_since_the_reactants": "Si49–F82 formed, and Si48–Si49 and Cl80–F82 parted"}, {"state": "the surface after the step", "is": "a minimum", "lengths_Å": {"Si49–F81": 1.6}, "bonded_neighbours_Å": {"Si49": "F81 1.60, Si41 2.36, Si48 2.36, Si52 2.42", "F81": "Si49 1.60"}, "hirshfeld_charges_e": {"Si49": 0.18, "F81": -0.19}, "gap_eV": {"r²SCAN+rVV10": 1.5, "HSE06-D3(BJ)": 1.95}, "band_edges_from_the_vacuum_eV": {"r²SCAN+rVV10": {"highest_filled": -6.27, "lowest_empty": -4.77}, "HSE06-D3(BJ)": {"highest_filled": -6.61, "lowest_empty": -4.66}}, "dipole_e_Å": -0.68}, {"state": "the leaving gas", "is": "a molecule of ClF₂", "bonded_neighbours_Å": {"Cl80": "F82 1.72, F83 1.72"}, "hirshfeld_charges_e": {"Cl80": 0.3}, "moments_muB": {"molecule": 1.0, "Cl80": 0.53, "F82": 0.24, "F83": 0.24}, "homo_lumo_gap_eV": {"r²SCAN+rVV10": 1.22, "HSE06-D3(BJ)": 2.7}}]}, "structures": {"about": "Positions in Å of the reacting groups and the atoms that hold them, with the vacuum along +z. The minima and saddles are r²SCAN+rVV10's. The slab is periodic in its plane, so two bonded atoms may be printed a cell apart.", "the path's start": "Si41 4.13 6.73 13.73; Si48 1.42 4.02 13.72; Si49 3.23 4.92 14.92; Si52 4.92 3.23 14.94; Cl80 4.12 5.78 19.87; F81 3.72 5.42 18.23; F82 5.59 5.18 19.58; F83 4.64 6.09 21.48", "the path's end": "Si41 4.14 6.72 13.79; Si48 1.36 3.97 13.61; Si49 3.73 5.06 15.45; Si52 5.01 3.10 14.97; Cl80 4.51 5.12 19.22; F81 2.32 5.02 16.20; F82 4.69 5.55 16.67; F83 4.35 4.83 20.83"}, "notes_on_the_results": {"doubts": ["By the path's end, Si49–F82 formed, and Si48–Si49 and Cl80–F82 parted too. The equation doesn't show that, and the energies include it.", "The relaxation of the leaving gas ran out of steps, with a largest force of 0.06 eV/Å."]}, "run_times": ["search for the step's paths with the learned potential PET-MAD and D3(BJ) (83 atoms): 2,236 s on 16 vCPUs (AMD EPYC).", "starts for a second search with the learned potential PET-MAD and D3(BJ) (83 atoms): 284 s on 8 vCPUs (AMD EPYC).", "searches for saddles and their ends with a learned potential, and not DFT (83 atoms): 100 s on one shared H100.", "search for the lowest product with the learned potential PET-MAD and D3(BJ) (83 atoms): 112 s on 16 vCPUs (AMD EPYC).", "first guesses at the step's saddles with the learned potential PET-MAD and D3(BJ) (83 atoms): 283 s on 16 vCPUs (AMD EPYC).", "relaxations with a learned potential, and not DFT (80 atoms): 4 s on one shared H100.", "checks of the proposed structures with the learned potential PET-MAD and D3(BJ) (83 atoms): 31 s on 8 vCPUs (AMD EPYC).", "single points of a molecule or a capped cluster in HSE06-D3(BJ), ωB97M-V, r²SCAN+rVV10, in a triple-zeta basis, in PySCF, 3 runs (3 to 24 atoms): 24 to 577 s each on 8 vCPUs (AMD EPYC, Intel Xeon).", "single points of a molecule or a capped cluster in HSE06-D3(BJ), ωB97M-V, r²SCAN+rVV10, in a triple-zeta basis, in PySCF, 2 runs (25 to 28 atoms): 184 to 1,052 s each on 16 vCPUs (AMD EPYC)."]}